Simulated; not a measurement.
{"formula": "BiScO4", "space_group": "Cmmm", "property": "Seebeck coefficient against doping and temperature", "of": {"carriers": "holes"}, "method": {"name": "Boltzmann equation at a constant relaxation time, on HSE06's bands with spin–orbit coupling, as our own script fitted them to its levels and r²SCAN's", "program": "The DFT code and BoltzTraP2 26.3.1", "known_error": "In our tests on 16 doped crystals with gaps under 1 eV in r²SCAN, it missed 66 measured coefficients by 20 μV/K in the median, and nine in ten by under 70."}, "notes": ["BoltzTraP2 interpolated the bands from 155 k-points that symmetry leaves distinct, and misses further points near the edges by about 1 meV.", "Each mass is that of one parabolic band with as many holes and the same conductivity or Seebeck coefficient.", "The values without an axis are for grains of all orientations side by side.", "While one sign of carrier conducts, the coefficient depends on how the relaxation time changes with energy, and not on its length. The second set of values has scattering in proportion to the density of states, which in doped crystals missed measurements by more, nearly always falling short, and sometimes had the wrong sign.", "Doping only moves the Fermi level in the static crystal's bands, which is crude at 10²¹ per cm³. Phonon drag and polarons are left out, and whether the crystal can be so doped or so heated isn't calculated."], "caution": "Some of these results are doubtful; see the notes after them.", "structure": {"cell": {"a": 6.735, "b": 6.992, "c": 3.282}, "sites": [["Bi", "2a", 0, 0, 0], ["Sc", "2c", 0.5, 0, 0.5], ["O", "4g", 0.3059, 0, 0], ["O", "4j", 0, 0.1952, 0.5]], "relaxed_in": "r²SCAN", "starting_structure": "a calculated one from the Alexandria database"}, "values": {"net_doping_per_cm3": [1e+18, 1e+19, 1e+20, 1e+21], "seebeck_coefficient_microvolt_per_K": {"300 K": [562, 365, 179, 52], "600 K": [656, 459, 265, 107], "900 K": [723, 525, 330, 162]}, "seebeck_coefficient_with_scattering_by_density_of_states_microvolt_per_K": {"300 K": [507, 311, 132, 17], "600 K": [596, 398, 205, 44], "900 K": [648, 450, 254, 78]}, "seebeck_coefficient_by_axis_microvolt_per_K": {"a": {"300 K": [560, 363, 176, 42], "600 K": [646, 448, 254, 91], "900 K": [708, 510, 314, 146]}, "b": {"300 K": [566, 368, 182, 56], "600 K": [661, 463, 270, 109], "900 K": [725, 527, 332, 160]}, "c": {"300 K": [562, 365, 180, 61], "600 K": [665, 468, 275, 122], "900 K": [739, 541, 347, 179]}}, "conductivity_over_relaxation_time_1e18_per_ohm_m_s": {"300 K": [0.016, 0.16, 1.6, 13], "600 K": [0.014, 0.14, 1.4, 12], "900 K": [0.012, 0.12, 1.2, 10]}, "conductivity_over_relaxation_time_by_axis_1e18_per_ohm_m_s": {"a": {"300 K": [0.02, 0.2, 1.9, 14], "600 K": [0.017, 0.17, 1.6, 12], "900 K": [0.014, 0.14, 1.3, 11]}, "b": {"300 K": [0.015, 0.15, 1.5, 13], "600 K": [0.014, 0.14, 1.4, 12], "900 K": [0.012, 0.12, 1.2, 11]}, "c": {"300 K": [0.013, 0.13, 1.3, 11], "600 K": [0.012, 0.12, 1.2, 11], "900 K": [0.011, 0.11, 1.1, 10]}}, "undoped_seebeck_coefficient_microvolt_per_K": {"900 K": -797}, "undoped_seebeck_coefficient_with_scattering_by_density_of_states_microvolt_per_K": {"900 K": -1016}, "undoped_seebeck_coefficient_by_axis_microvolt_per_K": {"a": {"900 K": -840}, "b": {"900 K": -690}, "c": {"900 K": -822}}, "undoped_conductivity_over_relaxation_time_1e18_per_ohm_m_s": {"900 K": 7.9e-05}, "undoped_conductivity_over_relaxation_time_by_axis_1e18_per_ohm_m_s": {"a": {"900 K": 0.0001}, "b": {"900 K": 5.9e-05}, "c": {"900 K": 7.7e-05}}, "undoped_carriers_of_each_sign_per_cm3": {"900 K": 800000000000000.0}, "fermi_level_below_the_valence_band_top_eV": {"300 K": [-0.1, -0.04, 0.03, 0.19], "600 K": [-0.27, -0.15, -0.02, 0.17], "900 K": [-0.46, -0.28, -0.09, 0.13]}, "conductivity_mass_in_electron_masses": {"300 K": [1.8, 1.8, 1.8, 2.2], "600 K": [2.0, 2.0, 2.0, 2.4], "900 K": [2.3, 2.3, 2.3, 2.7]}, "seebeck_mass_in_electron_masses": {"300 K": [1.7, 1.7, 1.7, 1.8], "600 K": [1.8, 1.8, 1.8, 1.9], "900 K": [2.0, 2.0, 2.0, 2.3]}, "highest_power_factor_over_relaxation_time_1e10_W_per_m_K2_s": {"300 K": 5.2, "600 K": 14, "900 K": 27}, "doping_at_that_power_factor_per_cm3": {"300 K": 2e+20, "600 K": 6e+20, "900 K": 1e+21}, "seebeck_coefficient_at_that_power_factor_microvolt_per_K": {"300 K": 136, "600 K": 138, "900 K": 162}, "gap_of_these_bands_eV": 1.8}, "ground_state": {"method": "r²SCAN", "program": "dft", "energy_above_hull_meV_per_atom": 22, "magnetic_order": "none"}, "notes_on_the_results": {"notes": ["The bands are r²SCAN's, corrected by a fit to HSE06's own levels at 70 k-points. Near the edges the fit misses a point that is left out of it by about 6 meV, on average.", "The bands have a gap of 1.80 eV, against a gap of 0.78 eV in r²SCAN with spin–orbit coupling.", "Within 0.3 eV of their top, the valence bands have maxima at Γ (one valley).", "The undoped values hang on the gap, and the coefficient above all on the assumption that electrons and holes have the same relaxation time. At 900 K they hold only for a perfect crystal, since a real one's defects can outnumber so few carriers. At 900 K the coefficient can be tens of μV/K off, since the sums count no state over 18 kT from the Fermi level. At 300 and 600 K the gap is too wide for the sums to give them.", "The highest power factor is sought among the dopings of 10¹⁷ to 10²¹ per cm³ that give the coefficient the carriers' own sign, and leave the Fermi level within 0.5 eV of the gap. At 900 K it is still rising at one of those limits.", "The remaining notes are on the crystal's structure and ground state.", "At its size, the gap in r²SCAN is typically 20 to 40% too narrow, by our tests, and can be under half the real one."]}, "run_times": {"this_property": ["r²SCAN+SOC single point with band energies, 2 runs (6 atoms, 216 k-points): 5 s (bands at 53 k-points) and 9 s (bands at 97 k-points) on 16 vCPUs (AMD EPYC).", "r²SCAN+SOC single point with band energies, 3 runs (6 atoms, 216 k-points): from 11 s (bands at 4 k-points) to 23 s (bands at 25 k-points) on 4 vCPUs (AMD EPYC), summing to 54 s.", "Gaussian-process model of a hybrid's correction to the bands, 3 runs: 1 s each on 4 vCPUs (AMD EPYC), summing to 3 s.", "HSE06+SOC single point with band energies, 2 runs (6 atoms, 105 k-points, light settings): 53 s (bands at 26 k-points) and 54 s (bands at 20 k-points) on 16 vCPUs (AMD EPYC).", "BoltzTraP2, band interpolation and Boltzmann transport (6 atoms, 6 bands, 155 irreducible k-points): 4 s on 4 vCPUs (AMD EPYC).", "BoltzTraP2, band interpolation and search for valleys (6 atoms, 6 bands, 155 irreducible k-points): 2 s on 4 vCPUs (AMD EPYC).", "Together these used 36 vCPU-minutes."]}}